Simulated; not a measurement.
{"formula": "Cu3NbTe2S2", "space_group": "Cmm2", "property": "Bader charges", "method": {"name": "r²SCAN, with Bader's analysis of the density", "program": "our DFT code", "known_error": "In our tests on over 100 crystals, our DFT code's and VASP's mean charges of an element differed by 0.01 e in the median, and by about 0.3 e at most, in perchlorates, where our DFT code's match a calculation with all the electrons."}, "notes": ["A Bader charge is not an oxidation state: in a salt it's usually smaller, and in an alloy it also counts how the atoms share the space.", "Our own script averages the atoms' charges, and gives any maximum of the density on a bond between two like atoms of a non-metal or metalloid to those atoms.", "The values leave out spin–orbit coupling.", "The remaining notes are on the crystal's structure and ground state.", "r²SCAN puts Cu's and Ag's filled d levels too high, so such a compound's gap is typically 0.6 to 1.1 eV too narrow, and can close."], "structure": {"cell": {"a": 7.96, "b": 8.292, "c": 5.693}, "sites": [["Cu", "2a", 0, 0, 0], ["Cu", "4c", 0.25, 0.25, 0.467], ["Nb", "2a", 0, 0, 0.4872], ["Te", "4d", 0.2726, 0, 0.7507], ["S", "4e", 0, 0.2266, 0.2506]], "relaxed_in": "r²SCAN", "starting_structure": "a calculated one, made by putting other elements into a structure from the Materials Project or the Crystallography Open Database and relaxing it with the learned potential PET-OMat"}, "values": {"mean_charges_e": {"Cu": 0.32, "Nb": 1.5, "Te": -0.41, "S": -0.83}, "mean_basin_volumes_Å3": {"Cu": 15.3, "Nb": 14.3, "Te": 36.7, "S": 27.1}}, "ground_state": {"method": "r²SCAN", "program": "our DFT code", "energy_above_hull_meV_per_atom": 15, "magnetic_order": "none"}, "run_times": {"this_property": ["Our DFT code, r²SCAN single point with Bader charges (8 atoms, 200 k-points): 30 s on 4 vCPUs (AMD EPYC)."]}}